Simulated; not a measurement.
{"formula": "SrIrGa4", "space_group": "Cmcm", "property": "Bader charges", "method": {"name": "r²SCAN, with Bader's analysis of the density", "program": "our DFT code", "known_error": "In our tests on over 100 crystals, our DFT code's and VASP's mean charges of an element differed by 0.01 e in the median, and by about 0.3 e at most, in perchlorates, where our DFT code's match a calculation with all the electrons."}, "notes": ["Sites are numbered by element in the order of the structure's list, and are given only where an element's atoms differ by 0.05 e or more.", "A Bader charge is not an oxidation state: in a salt it's usually smaller, and in an alloy it also counts how the atoms share the space.", "Our own script averages the atoms' charges, and gives any maximum of the density on a bond between two like atoms of a non-metal or metalloid to those atoms.", "Electrons between the atoms, as in an electride, count as an atom's unless the density has a maximum there.", "The values leave out spin–orbit coupling."], "values": {"mean_charges_e": {"Sr": 1.32, "Ir": -1.48, "Ga": 0.04}, "charges_of_unlike_sites_e": {"Ga1": -0.38, "Ga2": 0.0, "Ga3": 0.28}, "mean_basin_volumes_Å3": {"Sr": 17.7, "Ir": 23.7, "Ga": 18.9}}, "structure": {"cell": {"a": 4.269, "b": 16.241, "c": 6.748}, "sites": [["Sr", "4c", 0, 0.3796, 0.25], ["Ir", "4c", 0, 0.7207, 0.25], ["Ga", "4a", 0, 0, 0], ["Ga", "4c", 0, 0.5695, 0.25], ["Ga", "8f", 0, 0.1874, 0.0523]], "relaxed_in": "r²SCAN", "starting_structure": "a calculated one from the Alexandria database"}, "ground_state": {"method": "r²SCAN", "program": "our DFT code", "energy_above_hull_meV_per_atom": 83, "magnetic_order": "none"}, "notes_on_the_results": {"notes": ["The remaining notes are on the crystal's structure and ground state.", "Another structure of this formula, one built by analogy with a form of SrIrIn₄, in space group Pmma, lies 45 meV per atom below the crystal."]}, "run_times": {"this_property": ["Our DFT code, r²SCAN single point with Bader charges (12 atoms, 360 k-points): 76 s on 4 vCPUs (Intel Xeon)."]}}